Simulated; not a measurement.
{"formula": "PbPaCl6", "space_group": "P-31c", "property": "effective masses", "method": {"name": "r²SCAN+rVV10 without spin–orbit coupling or phonons, as the bare bands' conductivity masses, averaged over each edge's carriers at 300 K", "program": "The DFT code and BoltzTraP2 26.3.1"}, "notes": ["A carrier's mass is the harmonic mean over directions.", "The distance to the next band is the least at one k-point, among the states within 0.1 eV of the edge.", "A density-of-states mass is that of one band with both spins which would hold as many carriers.", "The moments are held in their order, which a real crystal may have lost at 300 K. Another order, even of nearly the same energy, can halve or double a heavy mass.", "Values are capped at 50 mₑ. A heavier mass is only rough, and the interpolation's noise can make it far too light.", "In reality an actinide's 5f bands are much changed by spin–orbit coupling and by correlation, which are left out, so the figures for any edge that is made of them are only a rough guide.", "The remaining notes are on the crystal's structure and ground state.", "Few compounds of Pa have been made, so a missing competing phase is likelier than usual.", "A partly filled 5f shell has several states in r²SCAN, and a calculation can end in one that is up to 0.1 eV per atom above the lowest, with another gap and another ranking of the magnetic orders.", "r²SCAN puts the filled 5f levels of protactinium too high and the empty ones too low, so the real gap may be much wider than r²SCAN's, as it was by 1.5 to 2 eV in our tests of three dioxides.", "The ground state's two gaps alone don't show whether spin–orbit coupling has inverted the bands.", "With spin–orbit coupling a gap in r²SCAN+rVV10 is usually too narrow, unless the bands are inverted, so it needn't be nearer the real one than the gap without.", "r²SCAN+rVV10 can choose the wrong magnetic order, or give one to a crystal that really has none."], "caution": "Some of these results are doubtful; see the notes after them.", "values": {"electron_mass_mₑ": 5.0, "electron_masses_by_direction_mₑ": {"in the ab plane": 5.0, "along c": 4.9}, "electron_density_of_states_mass_mₑ": 5.5, "effective_density_of_conduction_states_at_300_K_per_cm3": 3.3e+20, "conduction_bottom_at": "H", "distance_to_the_next_conduction_band_of_its_spin_eV": 0.0, "distance_to_the_conduction_bottom_of_the_other_spin_eV": 0.38, "hole_mass_mₑ": "over 50", "hole_masses_by_direction_mₑ": {"in the ab plane": "over 50", "along c": "over 50"}, "hole_density_of_states_mass_mₑ": 26, "effective_density_of_valence_states_at_300_K_per_cm3": 3.4e+21, "valence_top_at": "M", "distance_to_the_next_valence_band_of_its_spin_eV": 0.0, "distance_to_the_valence_top_of_the_other_spin_eV": 2.51}, "structure": {"cell": {"a": 6.653, "c": 12.608}, "sites": [["Pb", "2c", "1/3", "2/3", 0.25], ["Pa", "2b", 0, 0, 0], ["Cl", "12i", 0.0272, 0.339, 0.6209]], "relaxed_in": "r²SCAN+rVV10", "starting_structure": "a calculated one from the Alexandria database"}, "ground_state": {"method": "r²SCAN+rVV10", "program": "dft", "energy_above_hull_meV_per_atom": 40, "magnetic_order": "ferromagnetic", "kind_of_order_is_decided_in_this_method": false}, "notes_on_the_results": {"notes": ["The valence band comes within 0.02 eV of its top at H too.", "Holes, whose edge lies at M: 1900 mₑ in the ab plane and 430 along c, with a harmonic mean of 890. Their band comes within 0.02 eV of that edge at H, where the gap counts as direct. Their density-of-states mass, that of one band with both spins which would hold as many carriers as all their valleys do, is 26.2 mₑ. At the edge's own wavevector, the next band of its spin lies 0.01 eV lower. Among the states within 0.1 eV of the edge, that vertical distance falls to zero. The other spin's edge lies about 2.51 eV lower.", "The gap of these bands, 1.17 eV, is well under HSE06's, 3.15, so their edges may be other states than the real ones, or have other shapes.", "A check of the slopes at some points suggests that the interpolation makes the holes about 9% too heavy.", "The remaining notes are on the crystal's structure and ground state.", "The ground state's moments on protactinium are the spins alone, without the orbital moments that spin–orbit coupling brings. The real moments on protactinium, and their order, may be quite different, or they may vanish.", "The magnetic order is undecided, since the lowest states are too close to rank with confidence.", "The gap depends on the order: in r²SCAN+rVV10 and on the same k-points, another state, with opposed spins and no net moment, has a gap that is 0.09 eV wider."], "on_the_method": {"known_error": "We have no test on magnets or on bands as narrow as its electrons' and holes', whose masses depend strongly on the functional, and whose real carriers often hop as small polarons."}}, "run_times": {"this_property": ["r²SCAN+rVV10 single point with band energies, 6 runs (16 atoms, 108 k-points, spin-polarised): from 24 s (bands at 2 k-points) to 1.8 min (bands at 320 k-points) on 16 vCPUs (Intel Xeon), summing to 5.3 min.", "BoltzTraP2, band interpolation and Boltzmann transport (16 atoms, 17 bands, 152 irreducible k-points): 5 s on 4 vCPUs (Intel Xeon).", "Together these used 85 vCPU-minutes."]}}